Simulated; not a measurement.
{"formula": "ScHf7Zr2", "space_group": "Cmmm", "property": "electric field gradients and quadrupole couplings", "method": {"name": "r²SCAN", "program": "dft", "known_error": "In our tests on 74 crystals, 83 quadrupole couplings of various elements lay typically 10% from the measured ones, and within 25% four times in five, though small ones can be far off."}, "notes": ["The gradients are for atoms at rest. Vzz is the tensor's principal value of largest size. A coupling is the size of eQVzz/h, for the isotope's tabulated quadrupole moment Q (Stone, IAEA, INDC(NDS)-0833, 2021). A site's number counts its element's sites in the structure's order.", "Spin–orbit coupling is left out, which can move the gradients at and beside Hf. In our tests it moved some heavy elements' by next to nothing, and Bi's in Bi₂Se₃ by over half."], "caution": "Some of these results are doubtful; see the notes after them.", "values": {"sites": {"Sc": {"Vzz_1e21_V_per_m2": 3.53, "asymmetry": 0.62, "Vzz_axis": "along b (towards a neighbouring Hf)", "isotope": "45Sc", "quadrupole_coupling_size_MHz": 18.8, "highest_NQR_line_MHz": 3.87}, "Hf1": {"Vzz_1e21_V_per_m2": -24.5, "asymmetry": 0.42, "isotope": "177Hf", "quadrupole_coupling_size_MHz": 1998, "highest_NQR_line_MHz": 420}, "Hf2": {"Vzz_1e21_V_per_m2": -8.87, "asymmetry": 0.44, "isotope": "177Hf", "quadrupole_coupling_size_MHz": 722, "highest_NQR_line_MHz": 152}, "Hf3": {"Vzz_1e21_V_per_m2": 7.88, "asymmetry": 0.5, "isotope": "177Hf", "quadrupole_coupling_size_MHz": 642, "highest_NQR_line_MHz": 134}, "Zr": {"Vzz_1e21_V_per_m2": 3.21, "asymmetry": 0.83, "isotope": "91Zr", "quadrupole_coupling_size_MHz": 13.7, "highest_NQR_line_MHz": 3.71}}}, "structure": {"cell": {"a": 4.897, "b": 14.803, "c": 6.212}, "sites": [["Sc", "2a", 0, 0, 0], ["Hf", "2d", 0, 0, 0.5], ["Hf", "4i", 0, 0.2047, 0], ["Hf", "8n", 0, 0.3954, 0.2531], ["Zr", "4j", 0, 0.1998, 0.5]], "relaxed_in": "r²SCAN", "starting_structure": "a calculated one from the Alexandria database"}, "ground_state": {"method": "r²SCAN", "program": "dft", "energy_above_hull_meV_per_atom": 73, "magnetic_order": "none"}, "notes_on_the_results": {"notes": ["At Hf1, Hf2, Hf3 and Zr, a coarser mesh of k-points may change the gradient by up to a quarter, or by 0.04 × 10²¹ V/m² where it is small.", "Where the asymmetry is near 1, Vzz's sign and axis say little."]}, "run_times": {"this_property": ["r²SCAN single point with electric field gradients, 2 runs (10 atoms): 76 s (864 k-points) and 77 s (1,728 k-points) on 16 vCPUs (Intel Xeon)."]}}